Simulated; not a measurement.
{"formula": "TaMn2", "space_group": "P6_3/mmc", "property": "a calculation that gave no result", "of": "relaxed structure and ground state", "method": {"name": "r²SCAN", "program": "ABINIT 10.8.3", "in_general": "The crystal is relaxed with density functional theory in ABINIT, a plane-wave PAW code, using r²SCAN, a meta-GGA functional, with spin. DFT starts from a learned potential's guess (PET-MAD or PET-OMat) where that lies near the starting structure, and from the starting structure too where the guess goes far. A few collinear magnetic orders are tried wherever a moment survives, and the relaxation keeps the starting symmetry unless such an order lowers it. All this is at 0 K, for perfectly ordered crystals, without zero-point energy, spin–orbit coupling, a Hubbard U or long-range dispersion forces. ABINIT's PAW files are the JTH set, which was made with PBE."}, "notes": ["Its times may leave out other runs that it had begun."], "structure": {"relaxed_in": null, "starting_structure": "a calculated one from the Materials Project", "before_relaxation": {"space_group": "P6_3/mmc", "cell": {"a": 4.952, "c": 7.869}, "sites": [["Ta", "4f", "1/3", "2/3", 0.0603], ["Mn", "2a", 0, 0, 0], ["Mn", "6h", 0.8301, 0.6602, 0.25]]}}, "notes_on_the_results": {"notes": ["The electrons did not reach self-consistency."]}, "run_times": {"this_calculation": ["ABINIT, r²SCAN single point, with its SCF unconverged, 2 runs (12 atoms, 48 k-points, spin-polarised, light settings): 47 to 50 min each on 16 vCPUs (Intel Xeon).", "ABINIT, check of an input that wasn't run, unfinished: 1 s on 16 vCPUs (Intel Xeon).", "Together these used 26 vCPU-hours."]}}